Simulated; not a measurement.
{"series": "Ions by the loss of NMe2 from M(NMe2)(OH)3, in the gas", "what_changes": "the central atom, M", "about": "These values are gathered from the members' own records, and the series may have further members that aren't given here. A pair of members is compared in the methods that have both. The methods disagree on it if two put it in opposite orders, each by more than any stated margin, and it's otherwise too close to tell if one is within that margin. Signs are counted likewise. A percentage is null where the mean size is within the margin. Agreement between methods doesn't show that they're right.", "quantities": [{"quantity": "the threshold at 0 K of dissociative attachment, with the electron on what is lost, in eV", "methods_and_checks": ["A threshold is the least energy that an electron has to bring for the parts at rest, with no barrier or resonance calculated, and a negative one means that the step gives out energy. Single points in PySCF, in a triple-zeta basis with diffuse functions (quadruple zeta for CCSD(T)), on ωB97X-D3(BJ) structures, with a shared spin–orbit shift and, unless the value is vertical, zero-point energy. A member may never have been made. Each ion has the lowest form that any start reached. Other isomers weren't searched for, and may lie lower. Thresholds of attachment aren't checked against measurements."], "members": [{"member": "e⁻ + Ti(NMe2)(OH)3 → Ti(OH)3 + NMe2⁻", "ωB97M-V": 2.39, "PBE0-D3(BJ)": 2.52, "r²SCAN-D4": 2.68, "B2GP-PLYP-D3(BJ)": 2.68, "CCSD(T)": 2.71}, {"member": "e⁻ + Zr(NMe2)(OH)3 → Zr(OH)3 + NMe2⁻", "ωB97M-V": 3.18, "PBE0-D3(BJ)": 3.15, "r²SCAN-D4": 3.06, "B2GP-PLYP-D3(BJ)": 3.28, "CCSD(T)": 3.24}, {"member": "e⁻ + Hf(NMe2)(OH)3 → Hf(OH)3 + NMe2⁻", "ωB97M-V": 3.5, "PBE0-D3(BJ)": 3.41, "r²SCAN-D4": 3.33, "B2GP-PLYP-D3(BJ)": 3.57, "CCSD(T)": 3.48}], "agreement": {"margin": 0.05, "all methods": {"on_each_member's_sign": {"agree": 3, "disagree": 0}, "on_each_pair's_order": {"agree": 3, "disagree": 0}}, "PBE0-D3(BJ) against ωB97M-V": {"on_each_member's_sign": {"agree": 3, "disagree": 0}, "on_each_pair's_order": {"agree": 3, "disagree": 0}, "mean_difference": 0.00333, "mean_absolute_difference_as_percent_of_the_mean_size": 2.8, "mean_absolute_difference_in_changes_between_members_as_percent_of_their_mean_size": 19.8}, "r²SCAN-D4 against ωB97M-V": {"on_each_member's_sign": {"agree": 3, "disagree": 0}, "on_each_pair's_order": {"agree": 3, "disagree": 0}, "mean_difference": 0.0, "mean_absolute_difference_as_percent_of_the_mean_size": 6.4, "mean_absolute_difference_in_changes_between_members_as_percent_of_their_mean_size": 41.4}, "B2GP-PLYP-D3(BJ) against ωB97M-V": {"on_each_member's_sign": {"agree": 3, "disagree": 0}, "on_each_pair's_order": {"agree": 3, "disagree": 0}, "mean_difference": 0.153, "mean_absolute_difference_as_percent_of_the_mean_size": 5.1, "mean_absolute_difference_in_changes_between_members_as_percent_of_their_mean_size": 19.8}, "CCSD(T) against ωB97M-V": {"on_each_member's_sign": {"agree": 3, "disagree": 0}, "on_each_pair's_order": {"agree": 3, "disagree": 0}, "mean_difference": 0.12, "mean_absolute_difference_as_percent_of_the_mean_size": 4.4, "mean_absolute_difference_in_changes_between_members_as_percent_of_their_mean_size": 30.6}}}, {"quantity": "the threshold at 0 K of dissociative ionisation, in eV", "methods_and_checks": ["A threshold is the least energy that an electron has to bring for the parts at rest, with no barrier or resonance calculated, and a negative one means that the step gives out energy. Single points in PySCF, in a triple-zeta basis with diffuse functions (quadruple zeta for CCSD(T)), on ωB97X-D3(BJ) structures, with a shared spin–orbit shift and, unless the value is vertical, zero-point energy. A member may never have been made. Each ion has the lowest form that any start reached. Other isomers weren't searched for, and may lie lower. The check that follows covers only the members that are marked as within it. On 16 measured thresholds of dissociative ionisation (of halomethanes, three hydrides and three carbonyls), ωB97M-V is off by a mean of 0.25 eV (2.1%), which passes the limit of 3% that was set beforehand, as do its trends."], "members": [{"member": "e⁻ + Ti(NMe2)(OH)3 → Ti(OH)3⁺ + NMe2 + 2 e⁻", "ωB97M-V": 10.32, "PBE0-D3(BJ)": 10.26, "r²SCAN-D4": 10.21, "B2GP-PLYP-D3(BJ)": 10.43, "CCSD(T)": 10.59}, {"member": "e⁻ + Zr(NMe2)(OH)3 → Zr(OH)3⁺ + NMe2 + 2 e⁻", "ωB97M-V": 9.97, "PBE0-D3(BJ)": 9.88, "r²SCAN-D4": 9.79, "B2GP-PLYP-D3(BJ)": 10.1, "CCSD(T)": 10.14}, {"member": "e⁻ + Hf(NMe2)(OH)3 → Hf(OH)3⁺ + NMe2 + 2 e⁻", "ωB97M-V": 10.35, "PBE0-D3(BJ)": 10.23, "r²SCAN-D4": 10.18, "B2GP-PLYP-D3(BJ)": 10.45, "CCSD(T)": 10.43}], "agreement": {"margin": 0.05, "all methods": {"on_each_member's_sign": {"agree": 3, "disagree": 0}, "on_each_pair's_order": {"agree": 2, "disagree": 0, "too_close_to_tell": 1}}, "PBE0-D3(BJ) against ωB97M-V": {"on_each_member's_sign": {"agree": 3, "disagree": 0}, "on_each_pair's_order": {"agree": 2, "disagree": 0, "too_close_to_tell": 1}, "mean_difference": -0.09, "mean_absolute_difference_as_percent_of_the_mean_size": 0.9, "mean_absolute_difference_in_changes_between_members_as_percent_of_their_mean_size": 15.8}, "r²SCAN-D4 against ωB97M-V": {"on_each_member's_sign": {"agree": 3, "disagree": 0}, "on_each_pair's_order": {"agree": 2, "disagree": 0, "too_close_to_tell": 1}, "mean_difference": -0.153, "mean_absolute_difference_as_percent_of_the_mean_size": 1.5, "mean_absolute_difference_in_changes_between_members_as_percent_of_their_mean_size": 18.4}, "B2GP-PLYP-D3(BJ) against ωB97M-V": {"on_each_member's_sign": {"agree": 3, "disagree": 0}, "on_each_pair's_order": {"agree": 2, "disagree": 0, "too_close_to_tell": 1}, "mean_difference": 0.113, "mean_absolute_difference_as_percent_of_the_mean_size": 1.1, "mean_absolute_difference_in_changes_between_members_as_percent_of_their_mean_size": 7.9}, "CCSD(T) against ωB97M-V": {"on_each_member's_sign": {"agree": 3, "disagree": 0}, "on_each_pair's_order": {"agree": 2, "disagree": 0, "too_close_to_tell": 1}, "mean_difference": 0.173, "mean_absolute_difference_as_percent_of_the_mean_size": 1.7, "mean_absolute_difference_in_changes_between_members_as_percent_of_their_mean_size": 50.0}}}, {"quantity": "the threshold at 0 K of dissociative attachment, with the electron on what remains, in eV", "methods_and_checks": ["A threshold is the least energy that an electron has to bring for the parts at rest, with no barrier or resonance calculated, and a negative one means that the step gives out energy. Single points in PySCF, in a triple-zeta basis with diffuse functions (quadruple zeta for CCSD(T)), on ωB97X-D3(BJ) structures, with a shared spin–orbit shift and, unless the value is vertical, zero-point energy. A member may never have been made. Each ion has the lowest form that any start reached. Other isomers weren't searched for, and may lie lower. Thresholds of attachment aren't checked against measurements."], "members": [{"member": "e⁻ + Ti(NMe2)(OH)3 → Ti(OH)3⁻ + NMe2", "ωB97M-V": 2.67, "PBE0-D3(BJ)": 2.86, "r²SCAN-D4": 2.96, "B2GP-PLYP-D3(BJ)": 2.96, "CCSD(T)": 2.92}, {"member": "e⁻ + Zr(NMe2)(OH)3 → Zr(OH)3⁻ + NMe2", "ωB97M-V": 3.42, "PBE0-D3(BJ)": 3.34, "r²SCAN-D4": 3.28, "B2GP-PLYP-D3(BJ)": 3.46, "CCSD(T)": 3.37}, {"member": "e⁻ + Hf(NMe2)(OH)3 → Hf(OH)3⁻ + NMe2", "ωB97M-V": 3.53, "PBE0-D3(BJ)": 3.39, "r²SCAN-D4": 3.39, "B2GP-PLYP-D3(BJ)": 3.57, "CCSD(T)": 3.45}], "agreement": {"margin": 0.05, "all methods": {"on_each_member's_sign": {"agree": 3, "disagree": 0}, "on_each_pair's_order": {"agree": 2, "disagree": 0, "too_close_to_tell": 1}}, "PBE0-D3(BJ) against ωB97M-V": {"on_each_member's_sign": {"agree": 3, "disagree": 0}, "on_each_pair's_order": {"agree": 2, "disagree": 0, "too_close_to_tell": 1}, "mean_difference": -0.01, "mean_absolute_difference_as_percent_of_the_mean_size": 4.3, "mean_absolute_difference_in_changes_between_members_as_percent_of_their_mean_size": 38.4}, "r²SCAN-D4 against ωB97M-V": {"on_each_member's_sign": {"agree": 3, "disagree": 0}, "on_each_pair's_order": {"agree": 3, "disagree": 0}, "mean_difference": 0.00333, "mean_absolute_difference_as_percent_of_the_mean_size": 5.9, "mean_absolute_difference_in_changes_between_members_as_percent_of_their_mean_size": 50.0}, "B2GP-PLYP-D3(BJ) against ωB97M-V": {"on_each_member's_sign": {"agree": 3, "disagree": 0}, "on_each_pair's_order": {"agree": 3, "disagree": 0}, "mean_difference": 0.123, "mean_absolute_difference_as_percent_of_the_mean_size": 3.8, "mean_absolute_difference_in_changes_between_members_as_percent_of_their_mean_size": 29.1}, "CCSD(T) against ωB97M-V": {"on_each_member's_sign": {"agree": 3, "disagree": 0}, "on_each_pair's_order": {"agree": 3, "disagree": 0}, "mean_difference": 0.04, "mean_absolute_difference_as_percent_of_the_mean_size": 4.0, "mean_absolute_difference_in_changes_between_members_as_percent_of_their_mean_size": 38.4}}}]}